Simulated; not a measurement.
{"material": "amorphous SiO₂/largely crystalline HfO₂ with an oxide layer of 50% La and 50% Li", "family": "dipole layers between amorphous silica and largely crystalline hafnia", "design": {"dopant": "La", "codopant": "Li", "share": 50}, "added_cations_1e14_per_cm2": {"La": 3.63, "Li": 3.63}, "method": "Learned potentials made this structure. NEP89 quenched the two films, and PET-MAD relaxed them, and then, with every mass set to 25 u, melted the middle of the stack at 5000 K, held it at 3200 K for 4.5 ps, cooled it to 1400 K in 9 ps and then to 100 K, and relaxed it. r²SCAN at 500 eV (PAW, Γ point, dipole correction) then relaxed it for up to 12 steps, towards 0.12 eV/Å. Atoms tagged 0 stayed where the potentials put them, and those tagged 2 moved as one body. The undoped stacks' and crystalline oxides' values were calculated beforehand in the DFT code, with the same PAW files. A threshold shift is the vacuum step of a blank, which is the same stack with a layer of HfO₂, less this stack's.", "check_against_measurements": "This method missed its check: for six elements, differences between mean shifts were 0.32 V off, where 0.25 was allowed and predicting no change gives 0.44. That supports a large change's direction, and not its size. The other quantities are unchecked. No measured shift was compared for Li.", "limits": "There is no silicon channel, gate metal or fixed charge, and the layer was put at the interface by hand. The potentials have no explicit long-range electrostatics. PET-MAD's energies favour large dipoles more than r²SCAN's do, so it probably exaggerates differences between layers. The slab's free faces can set its gap. The melt's height is fixed by an assumed volume for each oxide, which the added thickness mostly repeats.", "note": "This is one small glass. Its step scatters from glass to glass by 0.6 to 1.2 V, depending on the layer, so only the mean of many is a prediction. A state's shares are as the DFT code divides it among the atoms, and another division would give other shares.", "zero_of_the_shifts": "The blank only adds HfO₂ to HfO₂, which should shift nothing, yet its vacuum step lies 0.26 ± 0.05 V from that of the stack with no layer, for an unknown cause. So the zero of these shifts is unsure by about that much, and those from the blank were mostly more negative than the measured ones.", "threshold_shift_of_all_cells_V": {"mean": -0.989, "standard_error": 0.079, "cells": 128, "mean_from_the_stack_with_no_layer": -0.724}, "r2SCAN": {"vacuum_step_hafnia_less_silica_eV": -1.151, "slab_gap_eV": 4.29, "highest_filled_state_shares": {"O": 0.94, "Si": 0.0, "Hf": 0.05, "La": 0.0, "Li": 0.0}, "lowest_empty_state_shares": {"O": 0.48, "Si": 0.01, "Hf": 0.27, "La": 0.24, "Li": 0.01}, "threshold_shift_V": -0.115, "largest_force_left_eV_per_angstrom": 0.057, "dopants": {"La": {"effective_coordination_number": 5.49, "oxygen_bond_angstrom": 2.445, "share_of_its_oxygens_on_Si": 0.45, "share_of_its_oxygens_on_Hf": 0.6}, "Li": {"effective_coordination_number": 3.18, "oxygen_bond_angstrom": 1.942, "share_of_its_oxygens_on_Si": 0.58, "share_of_its_oxygens_on_Hf": 0.5}}, "Si_O_Si_bridges": 43, "oxygens_on_one_Si": 10, "O_O_bonds": 0}, "structure_from_the_learned_potentials": {"cell_angstrom": [10.5, 10.5, 28.0], "elements": "O O Si O O O O O O Si Si O Si Si Si O O O Si O O O Si O O O Si Si O O Si O O O Si O Si O O Si O O O O O Si O Si O Si Si O O Si Si Si O O O O O Si O O O O Si Si O O O O Hf O O Hf Hf O O Hf O O O Hf O O O O O O O O O Hf O O O Hf Hf O O Hf O Hf O O Hf O Hf O Hf O O O Hf O Hf Hf O O O O O Hf Hf O Hf Hf Hf Hf O O O O O O Hf O O O O Hf O O La Li O O La O O O La Li La Li O Li O O", "tags": "0111101110000010111110111110000101101110001000100110001101101110110101012112212111112221121122221122211112222121211112222211211211111122112222221111111111111111", "positions_angstrom": [[4.499, 5.243, 7.834], [1.951, 2.769, 9.554], [4.237, 2.659, 12.836], [7.663, 7.272, 13.151], [2.605, 7.822, 11.185], [5.368, 9.921, 7.664], [7.098, 4.736, 13.361], [9.251, 0.323, 9.897], [10.28, 6.114, 10.315], [0.792, 3.009, 8.485], [7.914, 2.068, 6.211], [8.447, 5.785, 8.344], [2.76, 0.124, 5.47], [0.438, 2.083, 5.7], [8.786, 6.515, 9.76], [2.792, 8.955, 5.057], [1.302, 4.48, 11.71], [8.752, 8.15, 9.766], [0.297, 5.736, 11.795], [7.745, 5.972, 10.915], [0.228, 9.081, 11.334], [0.823, 3.657, 5.316], [4.076, 8.208, 10.583], [5.91, 1.344, 9.622], [8.122, 9.578, 11.909], [7.836, 2.63, 10.657], [9.736, 1.812, 13.452], [3.788, 9.513, 7.858], [1.086, 4.467, 7.766], [6.609, 2.054, 5.206], [2.963, 7.455, 5.888], [4.825, 6.848, 9.927], [4.731, 3.863, 5.58], [3.407, 4.756, 10.281], [4.685, 5.279, 9.447], [4.02, 1.155, 5.052], [2.404, 3.637, 10.829], [0.864, 6.956, 12.753], [5.009, 8.817, 11.72], [8.201, 5.135, 6.887], [9.337, 1.757, 5.457], [6.716, 5.608, 6.318], [9.992, 1.86, 11.843], [8.079, 3.522, 6.915], [2.84, 0.066, 7.089], [6.01, 0.874, 8.08], [5.841, 4.149, 9.774], [5.057, 2.26, 5.738], [9.622, 5.495, 6.117], [9.238, 1.872, 10.417], [6.25, 2.715, 10.462], [3.342, 8.028, 7.365], [1.396, 0.926, 5.01], [5.08, 5.308, 6.305], [1.472, 8.434, 12.178], [7.948, 5.849, 12.545], [7.493, 1.018, 7.401], [2.065, 9.376, 13.342], [3.966, 4.047, 13.606], [1.676, 6.366, 5.904], [2.962, 2.507, 11.824], [7.577, 3.631, 14.498], [9.933, 2.873, 9.342], [4.261, 6.503, 5.507], [3.681, 9.352, 9.463], [6.138, 3.282, 15.209], [0.707, 5.04, 6.254], [9.227, 9.422, 10.767], [0.707, 1.94, 7.282], [9.52, 5.305, 12.74], [5.08, 1.998, 7.351], [5.562, 2.613, 11.912], [9.142, 4.656, 21.451], [5.663, 10.335, 19.284], [3.627, 7.482, 17.101], [3.89, 2.069, 22.556], [7.39, 2.07, 22.558], [4.202, 1.345, 13.802], [5.64, 6.018, 22.932], [2.168, 8.714, 17.833], [2.11, 10.136, 19.345], [7.69, 1.915, 17.178], [9.006, 7.291, 18.638], [9.389, 8.807, 17.397], [0.386, 8.793, 21.175], [9.143, 3.214, 22.98], [3.89, 8.792, 21.172], [5.567, 4.966, 19.427], [9.198, 2.122, 19.14], [3.894, 6.07, 20.973], [2.018, 5.01, 15.453], [0.324, 2.362, 17.107], [7.385, 8.791, 21.174], [9.135, 9.905, 21.458], [7.388, 6.072, 20.973], [9.136, 0.77, 22.931], [2.087, 4.874, 19.126], [0.378, 6.154, 18.869], [5.638, 9.908, 21.461], [7.395, 3.542, 21.165], [2.139, 3.211, 22.974], [0.441, 1.114, 18.774], [5.058, 2.033, 17.798], [4.995, 1.715, 15.778], [0.165, 4.868, 17.304], [0.391, 6.072, 20.971], [5.643, 4.658, 21.45], [5.639, 0.773, 22.937], [0.387, 7.315, 22.561], [9.266, 10.101, 19.186], [3.889, 7.316, 22.561], [2.187, 7.376, 19.278], [9.134, 8.46, 22.985], [9.171, 4.856, 19.354], [8.964, 3.484, 17.581], [0.585, 10.1, 17.214], [7.308, 6.097, 18.898], [0.389, 2.069, 22.555], [2.138, 6.016, 22.927], [3.893, 3.54, 21.163], [2.139, 0.77, 22.928], [0.386, 0.821, 20.972], [8.216, 2.341, 13.75], [7.545, 0.696, 18.715], [7.385, 7.316, 22.562], [2.26, 2.163, 18.754], [2.027, 3.706, 17.199], [2.138, 9.903, 21.456], [5.457, 8.81, 16.933], [3.921, 6.156, 18.793], [0.632, 7.487, 17.233], [0.531, 2.557, 14.095], [3.975, 4.734, 17.315], [3.677, 10.084, 17.235], [3.896, 0.821, 20.974], [2.138, 8.459, 22.984], [3.864, 0.882, 18.863], [7.328, 4.749, 17.513], [7.386, 0.822, 20.975], [0.391, 3.541, 21.161], [5.636, 8.463, 22.99], [2.142, 4.655, 21.45], [9.139, 6.018, 22.93], [5.641, 3.216, 22.976], [7.71, 9.341, 14.211], [4.026, 9.959, 12.91], [2.991, 2.307, 16.0], [7.469, 9.518, 17.382], [10.416, 6.027, 15.223], [9.786, 0.324, 14.121], [5.781, 7.649, 15.442], [9.192, 8.143, 15.542], [4.451, 5.625, 15.243], [6.773, 8.239, 11.523], [1.473, 0.651, 15.027], [2.024, 3.773, 13.967], [5.773, 10.424, 15.574], [5.67, 3.812, 17.929], [8.762, 4.211, 15.449], [5.766, 7.358, 18.47]]}, "structure_after_r2SCAN": {"cell_angstrom": [10.5, 10.5, 28.0], "elements": "O O Si O O O O O O Si Si O Si Si Si O O O Si O O O Si O O O Si Si O O Si O O O Si O Si O O Si O O O O O Si O Si O Si Si O O Si Si Si O O O O O Si O O O O Si Si O O O O Hf O O Hf Hf O O Hf O O O Hf O O O O O O O O O Hf O O O Hf Hf O O Hf O Hf O O Hf O Hf O Hf O O O Hf O Hf Hf O O O O O Hf Hf O Hf Hf Hf Hf O O O O O O Hf O O O O Hf O O La Li O O La O O O La Li La Li O Li O O", "tags": "0111101110000010111110111110000101101110001000100110001101101110110101012112212111112221121122221122211112222121211112222211211211111122112222221111111111111111", "positions_angstrom": [[4.499, 5.243, 7.834], [1.979, 2.742, 9.516], [4.317, 2.515, 12.779], [7.698, 7.193, 13.023], [2.589, 7.737, 11.088], [5.368, 9.921, 7.664], [7.17, 4.651, 13.411], [9.261, 0.233, 9.845], [10.303, 6.036, 10.296], [0.792, 3.009, 8.485], [7.914, 2.068, 6.211], [8.447, 5.785, 8.344], [2.76, 0.124, 5.47], [0.438, 2.083, 5.7], [8.79, 6.432, 9.783], [2.792, 8.955, 5.057], [1.341, 4.378, 11.694], [8.702, 8.06, 9.838], [0.332, 5.631, 11.763], [7.78, 5.769, 10.892], [0.216, 8.996, 11.326], [0.823, 3.657, 5.316], [4.079, 8.146, 10.549], [5.911, 1.309, 9.621], [8.121, 9.584, 11.904], [7.882, 2.557, 10.622], [9.826, 1.674, 13.378], [3.788, 9.513, 7.858], [1.086, 4.467, 7.766], [6.609, 2.054, 5.206], [2.963, 7.455, 5.888], [4.854, 6.798, 9.912], [4.731, 3.863, 5.58], [3.455, 4.701, 10.3], [4.714, 5.231, 9.441], [4.02, 1.155, 5.052], [2.459, 3.558, 10.811], [0.91, 6.853, 12.706], [4.992, 8.719, 11.716], [8.201, 5.135, 6.887], [9.337, 1.757, 5.457], [6.716, 5.608, 6.318], [10.074, 1.729, 11.772], [8.079, 3.522, 6.915], [2.84, 0.066, 7.089], [6.01, 0.874, 8.08], [5.875, 4.096, 9.732], [5.057, 2.26, 5.738], [9.622, 5.495, 6.117], [9.27, 1.781, 10.376], [6.303, 2.677, 10.434], [3.342, 8.028, 7.365], [1.396, 0.926, 5.01], [5.08, 5.308, 6.305], [1.481, 8.336, 12.117], [7.991, 5.734, 12.52], [7.493, 1.018, 7.401], [2.117, 9.257, 13.272], [4.04, 3.874, 13.58], [1.676, 6.366, 5.904], [3.046, 2.397, 11.755], [7.689, 3.468, 14.453], [9.946, 2.831, 9.335], [4.261, 6.503, 5.507], [3.699, 9.329, 9.462], [6.275, 3.072, 15.178], [0.707, 5.04, 6.254], [9.217, 9.364, 10.767], [0.707, 1.94, 7.282], [9.565, 5.199, 12.718], [5.08, 1.998, 7.351], [5.658, 2.574, 11.896], [9.351, 4.345, 21.354], [5.857, 10.036, 19.168], [3.843, 7.224, 17.03], [4.1, 1.758, 22.46], [7.6, 1.759, 22.462], [4.324, 1.176, 13.704], [5.849, 5.708, 22.835], [2.362, 8.427, 17.759], [2.308, 9.842, 19.262], [7.89, 1.625, 17.09], [9.197, 6.987, 18.533], [9.584, 8.519, 17.323], [0.596, 8.482, 21.078], [9.352, 2.903, 22.884], [4.099, 8.481, 21.076], [5.765, 4.665, 19.329], [9.394, 1.826, 19.063], [4.104, 5.759, 20.876], [2.166, 4.794, 15.416], [0.512, 2.064, 17.014], [7.594, 8.48, 21.077], [9.344, 9.594, 21.362], [7.598, 5.761, 20.876], [9.345, 0.459, 22.834], [2.286, 4.583, 19.031], [0.57, 5.859, 18.785], [5.847, 9.598, 21.365], [7.604, 3.231, 21.068], [2.349, 2.901, 22.878], [0.637, 0.826, 18.695], [5.232, 1.775, 17.709], [5.129, 1.493, 15.686], [0.34, 4.572, 17.237], [0.6, 5.762, 20.875], [5.852, 4.347, 21.353], [5.848, 0.462, 22.841], [0.596, 7.004, 22.465], [9.464, 9.801, 19.097], [4.098, 7.005, 22.464], [2.392, 7.085, 19.196], [9.344, 8.149, 22.889], [9.374, 4.557, 19.271], [9.16, 3.188, 17.507], [0.772, 9.817, 17.134], [7.503, 5.803, 18.813], [0.598, 1.758, 22.458], [2.347, 5.706, 22.831], [4.102, 3.23, 21.066], [2.348, 0.459, 22.832], [0.596, 0.51, 20.875], [8.301, 2.219, 13.627], [7.74, 0.406, 18.618], [7.594, 7.005, 22.466], [2.441, 1.873, 18.668], [2.214, 3.471, 17.12], [2.347, 9.593, 21.36], [5.64, 8.58, 16.89], [4.138, 5.873, 18.704], [0.822, 7.205, 17.165], [0.625, 2.404, 14.027], [4.165, 4.477, 17.217], [3.847, 9.82, 17.157], [4.105, 0.51, 20.877], [2.347, 8.148, 22.887], [4.05, 0.614, 18.769], [7.533, 4.457, 17.442], [7.595, 0.511, 20.878], [0.6, 3.231, 21.064], [5.845, 8.152, 22.894], [2.351, 4.345, 21.353], [9.348, 5.708, 22.833], [5.85, 2.905, 22.879], [7.843, 9.187, 14.221], [4.047, 9.873, 12.852], [3.131, 2.053, 15.927], [7.672, 9.254, 17.27], [10.56, 5.782, 15.175], [9.856, 0.194, 14.068], [5.996, 7.449, 15.397], [9.384, 7.892, 15.46], [4.609, 5.47, 15.151], [6.779, 8.223, 11.522], [1.525, 0.478, 15.009], [2.132, 3.586, 13.93], [5.922, 10.21, 15.509], [5.864, 3.552, 17.787], [8.909, 3.983, 15.389], [5.969, 7.074, 18.391]]}, "run_times": ["melt and quench of 2 cells with the learned potential PET-MAD, 64 runs (160 atoms): 3,018 to 5,734 s each on 4 vCPUs (AMD EPYC, Intel Xeon).", "r²SCAN relaxation, 128 runs (160 atoms): 147 to 932 s each on 16 vCPUs (AMD EPYC, Intel Xeon).", "HSE06 single point, 4 runs (160 atoms): 391 to 880 s each on 16 vCPUs (AMD EPYC, Intel Xeon)."]}